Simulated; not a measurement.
{"formula": "HfRh3Al2", "space_group": "P4/mmm", "property": "relaxed structure and formation energy", "method": {"name": "r²SCAN", "program": "dft", "known_error": "On alloys and other crystals with few anions or none in our tests, it missed measured formation enthalpies by 0.05 eV per atom and volumes by 1.5% on average. Its competing phases and elements may have used any of our builds. Put on one zero, their energies agreed within 0.13 meV per atom in nine of ten, but about one magnetic run in fifty ended in another state."}, "notes": ["A learned potential took the relaxation's first steps, and DFT finished it. No distortion of lower symmetry was looked for, except any that an order of spins or orbitals brings, so the crystal may be unstable against one.", "The values with spin–orbit coupling rest on a further run, with no atom moved. All the others leave it out.", "The hull is built from a list of measured and predicted phases of these elements, in the same method. Most of those were relaxed by a learned potential and then loosely by DFT, which in a few left the potential's cell as it was.", "In our tests the cohesive energies of 22 transition metals missed by 0.4 eV per atom on average, and a compound carries its elements' errors in proportion.", "The states at the Fermi level are averaged over about 0.1 eV.", "A label such as Rh1 counts that element's sites, in the structure's order.", "The formation energy is relative to hcp Hf, fcc Rh and fcc Al.", "Our list of phases has no other structure of this formula, so none was compared."], "structure": {"cell": {"a": 2.973, "c": 9.846}, "sites": [["Hf", "1a", 0, 0, 0], ["Rh", "1d", 0.5, 0.5, 0.5], ["Rh", "2h", 0.5, 0.5, 0.1927], ["Al", "2g", 0, 0, 0.3446]], "relaxed_in": "r²SCAN", "before_relaxation": {"source": "a calculated one from the Alexandria database", "space_group": "P4/mmm", "cell": {"a": 3.003, "c": 9.857}, "sites": [["Hf", "1a", 0, 0, 0], ["Rh", "1d", 0.5, 0.5, 0.5], ["Rh", "2h", 0.5, 0.5, 0.1897], ["Al", "2g", 0, 0, 0.3433]]}}, "values": {"formation_energy_eV_per_atom": -1.063, "energy_above_hull_meV_per_atom": 55, "cohesive_energy_eV_per_atom": 6.04, "band_gap_eV": 0.0, "states_at_fermi_level_per_eV_per_atom": 0.34, "unenhanced_sommerfeld_coefficient_mJ_per_K2_per_mol_of_atoms": 0.81, "density_g_per_cm3": 10.32, "volume_Å3_per_atom": 14.51, "magnetic_order": "none", "formation_energy_with_spin_orbit_eV_per_atom": -1.062, "band_gap_with_spin_orbit_eV": 0.0, "states_at_fermi_level_with_spin_orbit_per_eV_per_atom": 0.34, "dimensions_of_bonding": 3, "is_polar": false, "nearest_neighbours_Å": {"Rh–Al": 2.58, "Hf–Rh": 2.83}, "neighbours": {"Hf": "8 Rh at 2.83 Å and 4 Hf at 2.97 Å", "Rh1": "8 Al at 2.60 Å and 6 Rh (4 at 2.97 and 2 at 3.03 Å)", "Rh2": "4 Al at 2.58 Å, 4 Hf at 2.83 Å and 5 Rh (4 at 2.97 and 1 at 3.03 Å)", "Al": "8 Rh (4 at 2.58 and 4 at 2.60 Å) and 5 Al (4 at 2.97 and 1 at 3.06 Å)"}, "shortest_distances_of_other_pairs_Å": {"Hf–Al": 3.39}, "lowest_mixture_of_other_formulas": [{"formula": "Rh2HfAl", "space_group": "I4/mmm", "share_of_atoms": 0.667, "formation_energy_eV_per_atom": -1.094, "structure_is_from": "OQMD"}, {"formula": "RhAl", "space_group": "Pm-3m", "share_of_atoms": 0.333, "formation_energy_eV_per_atom": -1.167, "structure_is_from": "the Materials Project"}], "energy_above_that_mixture_meV_per_atom": 55}, "notes_on_the_results": {"notes": ["No lower state came from starting with parallel or opposed spins."]}, "run_times": {"relaxation_and_ground_state": ["The learned potential PET-MAD, first guess at the structure, which DFT may not use (6 atoms): 11 s on 4 vCPUs (Intel Xeon).", "r²SCAN single point, 11 runs: from 6 s (6 atoms, 392 k-points, light settings) to 24 s (12 atoms, 200 k-points, spin-polarised, light settings) on 4 vCPUs, summing to 2.3 min.", "r²SCAN relaxation (6 atoms, 432 k-points, 6 steps): 14 s on 4 vCPUs (Intel Xeon).", "r²SCAN single point with band energies (6 atoms, 484 k-points, bands at 241 k-points): 14 s on 4 vCPUs (AMD EPYC).", "r²SCAN single point with density of states (6 atoms, 200 k-points, 1,600-point k-mesh for the density of states): 12 s on 4 vCPUs (AMD EPYC).", "r²SCAN+SOC single point with density of states (6 atoms, 200 k-points, 1,600-point k-mesh for the density of states): 10 s on 16 vCPUs (AMD EPYC).", "Together these used 15 vCPU-minutes."]}}